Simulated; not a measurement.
{"series": "O K edges: perfect cells of amorphous InGaZnO₄ of low density (4.75 g/cm³)", "what_changes": "the cell, or the atom", "about": "These values are gathered from the members' own records, and the series may have further members that aren't given here. A pair of members is compared in the methods that have both. The methods disagree on it if two put it in opposite orders, each by more than any stated margin, and it's otherwise too close to tell if one is within that margin. Signs are counted likewise. A percentage is null where the mean size is within the margin. Agreement between methods doesn't show that they're right.", "quantities": [{"quantity": "the edge of an O drawn at random, in eV", "methods_and_checks": ["Plane-wave PAW DFT in VASP 6.6.1, with the potentials In_d, Ga_d_GW, Zn, O and H, at 450 eV, in a periodic amorphous cell of about 72 metal atoms, made self-consistent at the one k-point (¼, ¼, ¼). Each run begins with a rough one in PBEsol, which in a charged cell gives a BRMIX warning, as it starts from neutral atoms. Every run is a single point at a structure that r²SCAN relaxed in our DFT code, in a cell that a learned potential had quenched. The O K edge is the absorption of X-rays by one O's 1s electron, in the dipole approximation, as the mean of three polarisations. The cell is made self-consistent, without spin, with a whole 1s electron or half of one taken from that O and from the cell, in the meta-GGA r²SCAN or LAK. With that density held, the empty levels are found at four special k-points. A line's energy is its level, plus the cost in total energy of the whole hole in the same functional, plus one constant for each method, which puts crystalline ZnO's highest peak at 537.6 eV, the median of seven published spectra, which span 1.1 eV. Lines are Gaussians, 1 eV wide at half height, and there are no vibrations or excitations of a second electron. Everything is for 528 to 548 eV. The edge is where the cross-section first reaches 0.25 Mb, the mean energy is weighted by it, and a peak is a maximum that stands out by 3% of the highest. An initial-state shift is the depth of r²SCAN's 1s level with no hole, less the mean in the perfect cell. The O were drawn at random. In, Ga and Zn count as bonded to O within 2.65, 2.35 and 2.5 Å, and to H within 2.45, 2.2 and 2.25, and H to O within 1.3. At three sites in r²SCAN with a whole hole, a 3×3×3 mesh in place of the four k-points changed the cross-section by 1% on average, and moved the edge and peaks by at most 0.1 eV, though a faint peak can come or go. No larger cell was tried, and no second code has repeated a spectrum. Six measured peaks of crystalline β-Ga₂O₃, In₂O₃ and Mg(OH)₂ were compared with our nearest ones. On the scale that we had fixed beforehand, from the highest peaks of ZnO and MgO, r²SCAN's with a whole hole were 1.0 eV off on average, or 30% of the peaks' spacing, which misses our bar of 15%. That matched different peaks of MgO, so after seeing the spectra we set the scale here on ZnO alone. On it the miss is 0.5 eV (15%) with a whole hole in either functional, which is no fresh test. Half a hole does as well on the oxides, but gives no separate first peak in the hydroxide. The heights weren't checked, and we found no measured spectrum of a film like these or of a defect."], "members": [{"member": "cell 1, O 121 (InGaZn)", "r²SCAN, whole hole": 531.47, "r²SCAN, half a hole": 531.56, "LAK, whole hole": 531.47}, {"member": "cell 1, O 125 (InZn2)", "r²SCAN, whole hole": 531.6, "r²SCAN, half a hole": 531.51, "LAK, whole hole": 531.41}, {"member": "cell 1, O 133 (In4)", "r²SCAN, whole hole": 531.49, "r²SCAN, half a hole": 531.41, "LAK, whole hole": 531.35}, {"member": "cell 1, O 154 (InGaZn)", "r²SCAN, whole hole": 531.39, "r²SCAN, half a hole": 531.14, "LAK, whole hole": 531.38}, {"member": "cell 1, O 72 (In2Ga)", "r²SCAN, whole hole": 531.71, "r²SCAN, half a hole": 531.57, "LAK, whole hole": 531.6}, {"member": "cell 1, O 73 (Ga2Zn)", "r²SCAN, whole hole": 532.58, "r²SCAN, half a hole": 532.68, "LAK, whole hole": 532.49}, {"member": "cell 1, O 78 (InGa2)", "r²SCAN, whole hole": 531.96, "r²SCAN, half a hole": 532.02, "LAK, whole hole": 531.94}, {"member": "cell 1, O 89 (In2Ga)", "r²SCAN, whole hole": 531.45, "r²SCAN, half a hole": 531.45, "LAK, whole hole": 531.38}, {"member": "cell 2, O 100 (InGaZn2)", "r²SCAN, whole hole": 532.28, "r²SCAN, half a hole": 532.24, "LAK, whole hole": 532.13}, {"member": "cell 2, O 107 (InZn2)", "r²SCAN, whole hole": 531.41, "r²SCAN, half a hole": 531.41, "LAK, whole hole": 531.16}, {"member": "cell 2, O 147 (InGa2)", "r²SCAN, whole hole": 532.65, "r²SCAN, half a hole": 532.71, "LAK, whole hole": 532.59}, {"member": "cell 2, O 162 (In2Ga)", "r²SCAN, whole hole": 531.91, "r²SCAN, half a hole": 531.86, "LAK, whole hole": 531.86}, {"member": "cell 2, O 165 (Ga2Zn)", "r²SCAN, whole hole": 532.73, "r²SCAN, half a hole": 532.85, "LAK, whole hole": 532.65}, {"member": "cell 2, O 166 (In3Ga)", "r²SCAN, whole hole": 531.66, "r²SCAN, half a hole": 531.55, "LAK, whole hole": 531.62}, {"member": "cell 2, O 72 (InGaZn)", "r²SCAN, whole hole": 531.66, "r²SCAN, half a hole": 531.65, "LAK, whole hole": 531.58}, {"member": "cell 2, O 97 (In2Zn)", "r²SCAN, whole hole": 531.14, "r²SCAN, half a hole": 531.04, "LAK, whole hole": 531.14}, {"member": "cell 3, O 104 (InZn3)", "r²SCAN, whole hole": 531.55, "r²SCAN, half a hole": 531.58, "LAK, whole hole": 531.43}, {"member": "cell 3, O 131 (In3Zn)", "r²SCAN, whole hole": 531.71, "r²SCAN, half a hole": 531.59, "LAK, whole hole": 531.61}, {"member": "cell 3, O 138 (InGaZn)", "r²SCAN, whole hole": 531.98, "r²SCAN, half a hole": 532.05, "LAK, whole hole": 531.9}, {"member": "cell 3, O 143 (InGaZn)", "r²SCAN, whole hole": 531.71, "r²SCAN, half a hole": 531.72, "LAK, whole hole": 531.6}, {"member": "cell 3, O 159 (InZn2)", "r²SCAN, whole hole": 531.69, "r²SCAN, half a hole": 531.77, "LAK, whole hole": 531.52}, {"member": "cell 3, O 79 (InGaZn)", "r²SCAN, whole hole": 531.71, "r²SCAN, half a hole": 531.62, "LAK, whole hole": 531.65}, {"member": "cell 3, O 81 (InGa2)", "r²SCAN, whole hole": 532.28, "r²SCAN, half a hole": 532.23, "LAK, whole hole": 532.22}, {"member": "cell 3, O 84 (Ga2Zn)", "r²SCAN, whole hole": 532.47, "r²SCAN, half a hole": 532.7, "LAK, whole hole": 532.42}, {"member": "cell 4, O 119 (In2Zn)", "r²SCAN, whole hole": 531.15, "r²SCAN, half a hole": 531.06, "LAK, whole hole": 531.04}, {"member": "cell 4, O 135 (In2Ga)", "r²SCAN, whole hole": 531.35, "r²SCAN, half a hole": 531.11, "LAK, whole hole": 531.29}, {"member": "cell 4, O 139 (InGaZn)", "r²SCAN, whole hole": 531.48, "r²SCAN, half a hole": 531.51, "LAK, whole hole": 531.47}, {"member": "cell 4, O 151 (InGa2)", "r²SCAN, whole hole": 532.64, "r²SCAN, half a hole": 532.65, "LAK, whole hole": 532.59}, {"member": "cell 4, O 155 (In2GaZn)", "r²SCAN, whole hole": 532.58, "r²SCAN, half a hole": 532.64, "LAK, whole hole": 532.51}, {"member": "cell 4, O 77 (Ga2Zn)", "r²SCAN, whole hole": 532.03, "r²SCAN, half a hole": 532.35, "LAK, whole hole": 532.05}, {"member": "cell 4, O 79 (InGaZn)", "r²SCAN, whole hole": 531.89, "r²SCAN, half a hole": 531.96, "LAK, whole hole": 531.75}, {"member": "cell 4, O 86 (In2Ga)", "r²SCAN, whole hole": 531.64, "r²SCAN, half a hole": 531.61, "LAK, whole hole": 531.54}, {"member": "cell 5, O 109 (In2Ga)", "r²SCAN, whole hole": 532.07, "r²SCAN, half a hole": 531.93, "LAK, whole hole": 532.03}, {"member": "cell 5, O 115 (InZn3)", "r²SCAN, whole hole": 532.14, "r²SCAN, half a hole": 532.13, "LAK, whole hole": 531.98}, {"member": "cell 5, O 117 (Ga2Zn)", "r²SCAN, whole hole": 532.72, "r²SCAN, half a hole": 532.72, "LAK, whole hole": 532.6}, {"member": "cell 5, O 157 (Ga3)", "r²SCAN, whole hole": 532.94, "r²SCAN, half a hole": 533.07, "LAK, whole hole": 532.95}, {"member": "cell 5, O 76 (GaZn2)", "r²SCAN, whole hole": 532.57, "r²SCAN, half a hole": 532.82, "LAK, whole hole": 532.47}, {"member": "cell 5, O 80 (In3Zn)", "r²SCAN, whole hole": 531.71, "r²SCAN, half a hole": 531.54, "LAK, whole hole": 531.65}, {"member": "cell 5, O 90 (In2Ga)", "r²SCAN, whole hole": 531.57, "r²SCAN, half a hole": 531.53, "LAK, whole hole": 531.5}, {"member": "cell 5, O 96 (Ga2Zn)", "r²SCAN, whole hole": 532.86, "r²SCAN, half a hole": 532.94, "LAK, whole hole": 532.77}, {"member": "cell 6, O 100 (In2GaZn)", "r²SCAN, whole hole": 531.45, "r²SCAN, half a hole": 531.27, "LAK, whole hole": 531.39}, {"member": "cell 6, O 110 (Zn3)", "r²SCAN, whole hole": 531.65, "r²SCAN, half a hole": 531.58, "LAK, whole hole": 531.45}, {"member": "cell 6, O 111 (In2Zn)", "r²SCAN, whole hole": 530.94, "r²SCAN, half a hole": 530.93, "LAK, whole hole": 530.82}, {"member": "cell 6, O 122 (In2Zn2)", "r²SCAN, whole hole": 531.76, "r²SCAN, half a hole": 531.65, "LAK, whole hole": 531.73}, {"member": "cell 6, O 130 (In2Ga)", "r²SCAN, whole hole": 531.15, "r²SCAN, half a hole": 531.15, "LAK, whole hole": 531.03}, {"member": "cell 6, O 143 (InGa2)", "r²SCAN, whole hole": 532.3, "r²SCAN, half a hole": 532.4, "LAK, whole hole": 532.26}, {"member": "cell 6, O 76 (Ga2Zn)", "r²SCAN, whole hole": 532.19, "r²SCAN, half a hole": 532.43, "LAK, whole hole": 532.08}, {"member": "cell 6, O 77 (In3)", "r²SCAN, whole hole": 531.54, "r²SCAN, half a hole": 531.49, "LAK, whole hole": 531.49}, {"member": "cell 7, O 104 (InGa2)", "r²SCAN, whole hole": 532.17, "r²SCAN, half a hole": 532.03, "LAK, whole hole": 532.17}, {"member": "cell 7, O 116 (Ga3)", "r²SCAN, whole hole": 533.25, "r²SCAN, half a hole": 533.46, "LAK, whole hole": 533.27}, {"member": "cell 7, O 118 (InGaZn)", "r²SCAN, whole hole": 531.86, "r²SCAN, half a hole": 532.17, "LAK, whole hole": 531.8}, {"member": "cell 7, O 141 (InGaZn)", "r²SCAN, whole hole": 531.79, "r²SCAN, half a hole": 531.68, "LAK, whole hole": 531.77}, {"member": "cell 7, O 147 (InGaZn)", "r²SCAN, whole hole": 531.68, "r²SCAN, half a hole": 531.85, "LAK, whole hole": 531.52}, {"member": "cell 7, O 148 (InGaZn)", "r²SCAN, whole hole": 531.98, "r²SCAN, half a hole": 532.14, "LAK, whole hole": 531.93}, {"member": "cell 7, O 150 (InGaZn)", "r²SCAN, whole hole": 531.54, "r²SCAN, half a hole": 531.47, "LAK, whole hole": 531.38}, {"member": "cell 7, O 84 (InZn2)", "r²SCAN, whole hole": 531.13, "r²SCAN, half a hole": 531.01, "LAK, whole hole": 531.03}, {"member": "cell 8, O 100 (InGaZn2)", "r²SCAN, whole hole": 531.29, "r²SCAN, half a hole": 531.28, "LAK, whole hole": 531.19}, {"member": "cell 8, O 116 (InGaZn)", "r²SCAN, whole hole": 531.94, "r²SCAN, half a hole": 531.91, "LAK, whole hole": 531.79}, {"member": "cell 8, O 127 (In2Ga)", "r²SCAN, whole hole": 531.73, "r²SCAN, half a hole": 531.69, "LAK, whole hole": 531.7}, {"member": "cell 8, O 149 (GaZn2)", "r²SCAN, whole hole": 532.16, "r²SCAN, half a hole": 532.2, "LAK, whole hole": 532.02}, {"member": "cell 8, O 154 (In2Zn)", "r²SCAN, whole hole": 530.51, "r²SCAN, half a hole": 530.54, "LAK, whole hole": 530.34}, {"member": "cell 8, O 155 (In2GaZn)", "r²SCAN, whole hole": 531.95, "r²SCAN, half a hole": 531.89, "LAK, whole hole": 531.78}, {"member": "cell 8, O 83 (InGaZn2)", "r²SCAN, whole hole": 531.62, "r²SCAN, half a hole": 531.46, "LAK, whole hole": 531.47}, {"member": "cell 8, O 86 (InGaZn2)", "r²SCAN, whole hole": 532.05, "r²SCAN, half a hole": 532.06, "LAK, whole hole": 532.0}], "agreement": {"margin": 0.1, "all methods": {"on_each_member's_sign": {"agree": 64, "disagree": 0}, "on_each_pair's_order": {"agree": 1598, "disagree": 29, "too_close_to_tell": 389}}, "r²SCAN, half a hole against r²SCAN, whole hole": {"on_each_member's_sign": {"agree": 64, "disagree": 0}, "on_each_pair's_order": {"agree": 1647, "disagree": 11, "too_close_to_tell": 358}, "mean_difference": 0.000937, "mean_absolute_difference_as_percent_of_the_mean_size": 0.0, "mean_absolute_difference_in_changes_between_members_as_percent_of_their_mean_size": 23.7}, "LAK, whole hole against r²SCAN, whole hole": {"on_each_member's_sign": {"agree": 64, "disagree": 0}, "on_each_pair's_order": {"agree": 1692, "disagree": 0, "too_close_to_tell": 324}, "mean_difference": -0.0853, "mean_absolute_difference_as_percent_of_the_mean_size": 0.0, "mean_absolute_difference_in_changes_between_members_as_percent_of_their_mean_size": 11.5}}}, {"quantity": "the mean energy of an O drawn at random, in eV", "methods_and_checks": ["Plane-wave PAW DFT in VASP 6.6.1, with the potentials In_d, Ga_d_GW, Zn, O and H, at 450 eV, in a periodic amorphous cell of about 72 metal atoms, made self-consistent at the one k-point (¼, ¼, ¼). Each run begins with a rough one in PBEsol, which in a charged cell gives a BRMIX warning, as it starts from neutral atoms. Every run is a single point at a structure that r²SCAN relaxed in our DFT code, in a cell that a learned potential had quenched. The O K edge is the absorption of X-rays by one O's 1s electron, in the dipole approximation, as the mean of three polarisations. The cell is made self-consistent, without spin, with a whole 1s electron or half of one taken from that O and from the cell, in the meta-GGA r²SCAN or LAK. With that density held, the empty levels are found at four special k-points. A line's energy is its level, plus the cost in total energy of the whole hole in the same functional, plus one constant for each method, which puts crystalline ZnO's highest peak at 537.6 eV, the median of seven published spectra, which span 1.1 eV. Lines are Gaussians, 1 eV wide at half height, and there are no vibrations or excitations of a second electron. Everything is for 528 to 548 eV. The edge is where the cross-section first reaches 0.25 Mb, the mean energy is weighted by it, and a peak is a maximum that stands out by 3% of the highest. An initial-state shift is the depth of r²SCAN's 1s level with no hole, less the mean in the perfect cell. The O were drawn at random. In, Ga and Zn count as bonded to O within 2.65, 2.35 and 2.5 Å, and to H within 2.45, 2.2 and 2.25, and H to O within 1.3. At three sites in r²SCAN with a whole hole, a 3×3×3 mesh in place of the four k-points changed the cross-section by 1% on average, and moved the edge and peaks by at most 0.1 eV, though a faint peak can come or go. No larger cell was tried, and no second code has repeated a spectrum. Six measured peaks of crystalline β-Ga₂O₃, In₂O₃ and Mg(OH)₂ were compared with our nearest ones. On the scale that we had fixed beforehand, from the highest peaks of ZnO and MgO, r²SCAN's with a whole hole were 1.0 eV off on average, or 30% of the peaks' spacing, which misses our bar of 15%. That matched different peaks of MgO, so after seeing the spectra we set the scale here on ZnO alone. On it the miss is 0.5 eV (15%) with a whole hole in either functional, which is no fresh test. Half a hole does as well on the oxides, but gives no separate first peak in the hydroxide. The heights weren't checked, and we found no measured spectrum of a film like these or of a defect."], "members": [{"member": "cell 1, O 121 (InGaZn)", "r²SCAN, whole hole": 538.41, "r²SCAN, half a hole": 538.68, "LAK, whole hole": 538.35}, {"member": "cell 1, O 125 (InZn2)", "r²SCAN, whole hole": 538.4, "r²SCAN, half a hole": 538.61, "LAK, whole hole": 538.3}, {"member": "cell 1, O 133 (In4)", "r²SCAN, whole hole": 538.33, "r²SCAN, half a hole": 538.41, "LAK, whole hole": 538.28}, {"member": "cell 1, O 154 (InGaZn)", "r²SCAN, whole hole": 538.61, "r²SCAN, half a hole": 538.96, "LAK, whole hole": 538.54}, {"member": "cell 1, O 72 (In2Ga)", "r²SCAN, whole hole": 538.48, "r²SCAN, half a hole": 538.75, "LAK, whole hole": 538.45}, {"member": "cell 1, O 73 (Ga2Zn)", "r²SCAN, whole hole": 538.74, "r²SCAN, half a hole": 539.18, "LAK, whole hole": 538.67}, {"member": "cell 1, O 78 (InGa2)", "r²SCAN, whole hole": 538.53, "r²SCAN, half a hole": 538.84, "LAK, whole hole": 538.51}, {"member": "cell 1, O 89 (In2Ga)", "r²SCAN, whole hole": 538.61, "r²SCAN, half a hole": 538.84, "LAK, whole hole": 538.52}, {"member": "cell 2, O 100 (InGaZn2)", "r²SCAN, whole hole": 538.32, "r²SCAN, half a hole": 538.69, "LAK, whole hole": 538.29}, {"member": "cell 2, O 107 (InZn2)", "r²SCAN, whole hole": 538.54, "r²SCAN, half a hole": 538.84, "LAK, whole hole": 538.44}, {"member": "cell 2, O 147 (InGa2)", "r²SCAN, whole hole": 538.45, "r²SCAN, half a hole": 538.83, "LAK, whole hole": 538.4}, {"member": "cell 2, O 162 (In2Ga)", "r²SCAN, whole hole": 538.67, "r²SCAN, half a hole": 539.02, "LAK, whole hole": 538.63}, {"member": "cell 2, O 165 (Ga2Zn)", "r²SCAN, whole hole": 538.45, "r²SCAN, half a hole": 538.93, "LAK, whole hole": 538.4}, {"member": "cell 2, O 166 (In3Ga)", "r²SCAN, whole hole": 538.15, "r²SCAN, half a hole": 538.41, "LAK, whole hole": 538.14}, {"member": "cell 2, O 72 (InGaZn)", "r²SCAN, whole hole": 538.62, "r²SCAN, half a hole": 539.03, "LAK, whole hole": 538.55}, {"member": "cell 2, O 97 (In2Zn)", "r²SCAN, whole hole": 538.33, "r²SCAN, half a hole": 538.58, "LAK, whole hole": 538.26}, {"member": "cell 3, O 104 (InZn3)", "r²SCAN, whole hole": 538.77, "r²SCAN, half a hole": 539.02, "LAK, whole hole": 538.71}, {"member": "cell 3, O 131 (In3Zn)", "r²SCAN, whole hole": 538.02, "r²SCAN, half a hole": 538.2, "LAK, whole hole": 537.98}, {"member": "cell 3, O 138 (InGaZn)", "r²SCAN, whole hole": 538.88, "r²SCAN, half a hole": 539.24, "LAK, whole hole": 538.79}, {"member": "cell 3, O 143 (InGaZn)", "r²SCAN, whole hole": 538.46, "r²SCAN, half a hole": 538.78, "LAK, whole hole": 538.43}, {"member": "cell 3, O 159 (InZn2)", "r²SCAN, whole hole": 538.57, "r²SCAN, half a hole": 538.8, "LAK, whole hole": 538.47}, {"member": "cell 3, O 79 (InGaZn)", "r²SCAN, whole hole": 538.69, "r²SCAN, half a hole": 538.98, "LAK, whole hole": 538.68}, {"member": "cell 3, O 81 (InGa2)", "r²SCAN, whole hole": 538.55, "r²SCAN, half a hole": 538.93, "LAK, whole hole": 538.52}, {"member": "cell 3, O 84 (Ga2Zn)", "r²SCAN, whole hole": 538.43, "r²SCAN, half a hole": 538.9, "LAK, whole hole": 538.38}, {"member": "cell 4, O 119 (In2Zn)", "r²SCAN, whole hole": 538.41, "r²SCAN, half a hole": 538.56, "LAK, whole hole": 538.31}, {"member": "cell 4, O 135 (In2Ga)", "r²SCAN, whole hole": 538.61, "r²SCAN, half a hole": 538.92, "LAK, whole hole": 538.57}, {"member": "cell 4, O 139 (InGaZn)", "r²SCAN, whole hole": 538.38, "r²SCAN, half a hole": 538.74, "LAK, whole hole": 538.34}, {"member": "cell 4, O 151 (InGa2)", "r²SCAN, whole hole": 538.7, "r²SCAN, half a hole": 539.13, "LAK, whole hole": 538.65}, {"member": "cell 4, O 155 (In2GaZn)", "r²SCAN, whole hole": 538.57, "r²SCAN, half a hole": 539.0, "LAK, whole hole": 538.54}, {"member": "cell 4, O 77 (Ga2Zn)", "r²SCAN, whole hole": 538.53, "r²SCAN, half a hole": 538.96, "LAK, whole hole": 538.49}, {"member": "cell 4, O 79 (InGaZn)", "r²SCAN, whole hole": 538.71, "r²SCAN, half a hole": 539.05, "LAK, whole hole": 538.64}, {"member": "cell 4, O 86 (In2Ga)", "r²SCAN, whole hole": 538.26, "r²SCAN, half a hole": 538.51, "LAK, whole hole": 538.23}, {"member": "cell 5, O 109 (In2Ga)", "r²SCAN, whole hole": 538.2, "r²SCAN, half a hole": 538.58, "LAK, whole hole": 538.19}, {"member": "cell 5, O 115 (InZn3)", "r²SCAN, whole hole": 538.52, "r²SCAN, half a hole": 538.8, "LAK, whole hole": 538.45}, {"member": "cell 5, O 117 (Ga2Zn)", "r²SCAN, whole hole": 538.7, "r²SCAN, half a hole": 539.17, "LAK, whole hole": 538.63}, {"member": "cell 5, O 157 (Ga3)", "r²SCAN, whole hole": 539.1, "r²SCAN, half a hole": 539.54, "LAK, whole hole": 539.12}, {"member": "cell 5, O 76 (GaZn2)", "r²SCAN, whole hole": 538.57, "r²SCAN, half a hole": 538.94, "LAK, whole hole": 538.47}, {"member": "cell 5, O 80 (In3Zn)", "r²SCAN, whole hole": 538.5, "r²SCAN, half a hole": 538.69, "LAK, whole hole": 538.48}, {"member": "cell 5, O 90 (In2Ga)", "r²SCAN, whole hole": 538.48, "r²SCAN, half a hole": 538.83, "LAK, whole hole": 538.45}, {"member": "cell 5, O 96 (Ga2Zn)", "r²SCAN, whole hole": 538.76, "r²SCAN, half a hole": 539.29, "LAK, whole hole": 538.69}, {"member": "cell 6, O 100 (In2GaZn)", "r²SCAN, whole hole": 538.46, "r²SCAN, half a hole": 538.69, "LAK, whole hole": 538.41}, {"member": "cell 6, O 110 (Zn3)", "r²SCAN, whole hole": 538.7, "r²SCAN, half a hole": 538.9, "LAK, whole hole": 538.59}, {"member": "cell 6, O 111 (In2Zn)", "r²SCAN, whole hole": 538.14, "r²SCAN, half a hole": 538.3, "LAK, whole hole": 538.06}, {"member": "cell 6, O 122 (In2Zn2)", "r²SCAN, whole hole": 538.52, "r²SCAN, half a hole": 538.75, "LAK, whole hole": 538.5}, {"member": "cell 6, O 130 (In2Ga)", "r²SCAN, whole hole": 538.39, "r²SCAN, half a hole": 538.54, "LAK, whole hole": 538.37}, {"member": "cell 6, O 143 (InGa2)", "r²SCAN, whole hole": 538.44, "r²SCAN, half a hole": 538.9, "LAK, whole hole": 538.44}, {"member": "cell 6, O 76 (Ga2Zn)", "r²SCAN, whole hole": 538.66, "r²SCAN, half a hole": 539.22, "LAK, whole hole": 538.61}, {"member": "cell 6, O 77 (In3)", "r²SCAN, whole hole": 538.17, "r²SCAN, half a hole": 538.35, "LAK, whole hole": 538.12}, {"member": "cell 7, O 104 (InGa2)", "r²SCAN, whole hole": 539.13, "r²SCAN, half a hole": 539.47, "LAK, whole hole": 539.13}, {"member": "cell 7, O 116 (Ga3)", "r²SCAN, whole hole": 538.76, "r²SCAN, half a hole": 539.28, "LAK, whole hole": 538.76}, {"member": "cell 7, O 118 (InGaZn)", "r²SCAN, whole hole": 538.56, "r²SCAN, half a hole": 538.93, "LAK, whole hole": 538.44}, {"member": "cell 7, O 141 (InGaZn)", "r²SCAN, whole hole": 538.47, "r²SCAN, half a hole": 538.7, "LAK, whole hole": 538.47}, {"member": "cell 7, O 147 (InGaZn)", "r²SCAN, whole hole": 538.98, "r²SCAN, half a hole": 539.28, "LAK, whole hole": 538.91}, {"member": "cell 7, O 148 (InGaZn)", "r²SCAN, whole hole": 538.42, "r²SCAN, half a hole": 538.72, "LAK, whole hole": 538.34}, {"member": "cell 7, O 150 (InGaZn)", "r²SCAN, whole hole": 538.61, "r²SCAN, half a hole": 538.85, "LAK, whole hole": 538.51}, {"member": "cell 7, O 84 (InZn2)", "r²SCAN, whole hole": 538.35, "r²SCAN, half a hole": 538.49, "LAK, whole hole": 538.27}, {"member": "cell 8, O 100 (InGaZn2)", "r²SCAN, whole hole": 538.42, "r²SCAN, half a hole": 538.65, "LAK, whole hole": 538.35}, {"member": "cell 8, O 116 (InGaZn)", "r²SCAN, whole hole": 538.58, "r²SCAN, half a hole": 538.93, "LAK, whole hole": 538.53}, {"member": "cell 8, O 127 (In2Ga)", "r²SCAN, whole hole": 538.47, "r²SCAN, half a hole": 538.77, "LAK, whole hole": 538.47}, {"member": "cell 8, O 149 (GaZn2)", "r²SCAN, whole hole": 538.66, "r²SCAN, half a hole": 539.09, "LAK, whole hole": 538.55}, {"member": "cell 8, O 154 (In2Zn)", "r²SCAN, whole hole": 538.25, "r²SCAN, half a hole": 538.32, "LAK, whole hole": 538.13}, {"member": "cell 8, O 155 (In2GaZn)", "r²SCAN, whole hole": 538.44, "r²SCAN, half a hole": 538.8, "LAK, whole hole": 538.42}, {"member": "cell 8, O 83 (InGaZn2)", "r²SCAN, whole hole": 538.56, "r²SCAN, half a hole": 538.9, "LAK, whole hole": 538.53}, {"member": "cell 8, O 86 (InGaZn2)", "r²SCAN, whole hole": 538.48, "r²SCAN, half a hole": 538.87, "LAK, whole hole": 538.47}], "agreement": {"margin": 0.1, "all methods": {"on_each_member's_sign": {"agree": 64, "disagree": 0}, "on_each_pair's_order": {"agree": 1182, "disagree": 5, "too_close_to_tell": 829}}, "r²SCAN, half a hole against r²SCAN, whole hole": {"on_each_member's_sign": {"agree": 64, "disagree": 0}, "on_each_pair's_order": {"agree": 1246, "disagree": 3, "too_close_to_tell": 767}, "mean_difference": 0.316, "mean_absolute_difference_as_percent_of_the_mean_size": 0.1, "mean_absolute_difference_in_changes_between_members_as_percent_of_their_mean_size": 54.7}, "LAK, whole hole against r²SCAN, whole hole": {"on_each_member's_sign": {"agree": 64, "disagree": 0}, "on_each_pair's_order": {"agree": 1275, "disagree": 0, "too_close_to_tell": 741}, "mean_difference": -0.0517, "mean_absolute_difference_as_percent_of_the_mean_size": 0.0, "mean_absolute_difference_in_changes_between_members_as_percent_of_their_mean_size": 17.2}}}]}